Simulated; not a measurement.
{"formula": "Ca3MgTe4", "space_group": "Cmmm", "property": "electronic permittivity and Born charges", "method": {"name": "HSE06 perturbation theory, with the ions held, on the structure from r²SCAN+rVV10", "program": "dft", "known_error": "In our tests of HSE06 on 19 crystals without moments, the electronic permittivity was typically 2% from the measured one, and at worst 35% too low."}, "notes": ["The indices and the reflectance, at normal incidence, hold well below the gap and above the vibrations, and the polarisability is by Clausius and Mossotti's relation. A single permittivity is a mean over directions, and the single index and the reflectance follow from the mean electronic permittivity. The principal indices are listed lowest first, and the birefringence is their spread.", "Tensors have x along a and y in the plane of a and b, and a Born tensor is that of the atom at its site's listed position, with a row for each direction of the field. An element's sites are numbered in the structure's order.", "The structure's stability wasn't tested in HSE06.", "The values leave out spin–orbit coupling.", "The remaining notes are on the crystal's structure and ground state.", "The gap in r²SCAN+rVV10 is typically 20 to 30% too narrow, by our tests.", "With spin–orbit coupling a gap in r²SCAN+rVV10 is usually too narrow, so it needn't be nearer the real one than the gap without."], "caution": "Some of these results are doubtful; see the notes after them.", "structure": {"cell": {"a": 8.832, "b": 12.506, "c": 4.417}, "sites": [["Ca", "2a", 0, 0, 0], ["Ca", "4f", 0.25, 0.25, 0.5], ["Mg", "2b", 0.5, 0, 0], ["Te", "4h", 0.2632, 0, 0.5], ["Te", "4i", 0, 0.2558, 0]], "relaxed_in": "r²SCAN+rVV10", "starting_structure": "a calculated one, made by putting other elements into a structure from the Materials Project or the Crystallography Open Database and relaxing it with the learned potential PET-OMat"}, "values": {"electronic_permittivity": 6.23, "refractive_index": 2.5, "principal_refractive_indices": [2.493, 2.496, 2.497], "birefringence": 0.005, "reflectance_below_the_gap": 0.183, "electronic_polarisability_Å3_per_formula_unit": 37.0, "electronic_permittivity_tensor": [[6.24, 0, 0], [0, 6.21, 0], [0, 0, 6.23]], "born_charges_e": [{"site": "Ca1", "mean": 2.47, "tensor": [[2.59, 0, 0], [0, 2.47, 0], [0, 0, 2.35]]}, {"site": "Ca2", "mean": 2.3, "tensor": [[2.31, -0.16, 0], [-0.15, 2.29, 0], [0, 0, 2.31]]}, {"site": "Mg", "mean": 2.65, "tensor": [[2.54, 0, 0], [0, 2.66, 0], [0, 0, 2.76]]}, {"site": "Te1", "mean": -2.47, "tensor": [[-2.56, 0, 0], [0, -2.31, 0], [0, 0, -2.55]]}, {"site": "Te2", "mean": -2.39, "tensor": [[-2.31, 0, 0], [0, -2.55, 0], [0, 0, -2.31]]}]}, "ground_state": {"method": "r²SCAN+rVV10", "program": "dft", "energy_above_hull_meV_per_atom": 30, "magnetic_order": "none"}, "notes_on_the_results": {"notes": ["Those differ slightly, which adds to the error of any difference between the runs, and can by itself fail a check.", "The field's first k-mesh was too coarse, so HSE06's response is from a finer one."]}, "run_times": {"this_property": ["HSE06 single point (8 atoms, 16 k-points): 19 s on 16 vCPUs (Intel Xeon).", "HSE06 DFPT permittivity and Born charges with their ground state (8 atoms, 16 k-points): 6.5 min on 16 vCPUs (Intel Xeon).", "r²SCAN DFPT permittivity and Born charges with their ground state (8 atoms, 16 k-points): 2.2 min on 4 vCPUs (Intel Xeon).", "r²SCAN DFPT permittivity and Born charges with their ground state (8 atoms, 54 k-points, further k-points of its own for the field's response): 39 s on 16 vCPUs (Intel Xeon).", "HSE06 DFPT permittivity and Born charges with their ground state (8 atoms, 105 k-points, further k-points of its own for the field's response): 1.8 min on 32 vCPUs (AMD EPYC).", "Together these used 3.1 vCPU-hours."]}}